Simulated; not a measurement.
{"formula": "MgNiCu4Zn2", "space_group": "P4/mmm", "property": "orbital make-up of the electronic states", "method": {"name": "r²SCAN, with Löwdin's projections of the states", "program": "our DFT code", "known_error": "In our tests on 61 crystals, our DFT code and VASP agreed within 0.05 eV on a centre and 1 point on a share nine times in ten, but another choice of orbitals often changes a share by 10 to 60% of itself, and typically moves a centre by 0.1 eV, or by 0.3 for an early metal's d and 0.7 for a metal's p."}, "notes": ["Our DFT code projects the states on free atoms' orbitals, made orthogonal by Löwdin's method, and our own script averages over energy, so counts and shares are approximate.", "A shell's centre is the mean energy of the middle 80% of its filled states, over all its element's atoms, and its marks are the means around their 10% and 90% points. Its count includes its share of the bonds, so a formally empty shell has one too.", "In our tests against measurement (in arXiv:1505.05245 and arXiv:2007.11150), r²SCAN put the d states of Zn and Cd 1.6 to 3.2 eV too high.", "Energies are from the Fermi level, and states are counted down to −12 eV, or −17 for Zn 3d. A shell may have gaps between its marks, so its centre is a mean and needn't be a level. Weight in a distant band can pull a mark far out, and the centre too.", "Densities of states are of both spins, and are converged to about 5%, except beside narrow peaks and in dips. Those at the Fermi level are averaged over about 0.1 eV, so beside a steep edge they take in its tail."], "caution": "Some of these results are doubtful; see the notes after them.", "values": {"filled_shells": {"Ni 3d": {"electrons_per_atom": 9.0, "centre_eV": -1.52, "lower_mark_eV": -3.6, "upper_mark_eV": -0.7}, "Cu 3d": {"electrons_per_atom": 9.8, "centre_eV": -3.32, "lower_mark_eV": -4.4, "upper_mark_eV": -2.3}, "Zn 3d": {"electrons_per_atom": 10.0, "centre_eV": -7.7, "lower_mark_eV": -7.9, "upper_mark_eV": -7.2}}, "states_at_the_fermi_level_per_eV_per_atom": 0.37, "mean_states_per_eV_per_atom_in_ranges_from_the_fermi_level": {"−1.5 to 0 eV": 0.82, "−0.3 to 0 eV": 0.43, "0 to 0.3 eV": 0.35, "0 to 1.5 eV": 0.28}, "shares_at_the_fermi_level_percent": {"Ni 3d": 28, "Cu 3d": 13, "Zn 3d": 1, "the rest": 58}, "states_at_the_fermi_level_per_eV_per_atom_of_its_element": {"Ni 3d": 0.84, "Cu 3d": 0.095, "Zn 3d": 0.008}}, "structure": {"cell": {"a": 3.802, "c": 6.924}, "sites": [["Mg", "1a", 0, 0, 0], ["Ni", "1d", 0.5, 0.5, 0.5], ["Cu", "4i", 0, 0.5, 0.2641], ["Zn", "1b", 0, 0, 0.5], ["Zn", "1c", 0.5, 0.5, 0]], "relaxed_in": "r²SCAN", "starting_structure": "a calculated one from the Open Quantum Materials Database"}, "ground_state": {"method": "r²SCAN", "program": "our DFT code", "energy_above_hull_meV_per_atom": 84, "magnetic_order": "none"}, "notes_on_the_results": {"notes": ["Within 1.5 eV of the Fermi level the density of states, per eV and atom and averaged over about 0.1 eV, is highest (1.80) at −1.35 eV. It stays above half of that from −1.68 to −0.88 eV, which reaches beyond those 1.5 eV. Within 1.5 eV of the Fermi level it is lowest (0.22) at the upper end of that range.", "The rest of the states lies in shells that aren't named, such as most elements' outer s, or in no orbital, as between the atoms. At the Fermi level it is so large that the named shells are a poor description. Most metals' empty p shells aren't projected on, so their neighbours' counts and shares take in part of that weight.", "The remaining notes are on the crystal's structure and ground state.", "The crystal's relaxation moved far from the starting structure."]}, "run_times": {"this_property": ["Our DFT code, r²SCAN single point with density of states (8 atoms, 405 k-points, 2,890-point k-mesh for the density of states): 27 s on 4 vCPUs (AMD EPYC)."]}}